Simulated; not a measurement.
{"material": "Y on InAlAs₂(001)", "family": "semiconductors under one contact", "design": {"semiconductor": "InAlAs2", "face": "(001)", "contact": "Y"}, "name": "Y on InAlAs₂(001)", "semiconductor": "InAlAs2", "semiconductor_face": "(001)", "contact": "Y", "contact_structure": "hcp", "contact_space_group": "P6_3/mmc", "spin": "none, so any magnetic order is left out", "terminating_element": null, "segregated_element": null, "method": "Periodic cells of alternating semiconductor and contact, each with two interfaces and its own orientation of the contact, which takes the strain. The learned potential PET-MAD chose each cell's endings and arrangement. Our DFT code then relaxed all but the semiconductor's middle in r²SCAN (PAW, 480 eV). A barrier joins r²SCAN's Fermi level to the bulk's HSE06 band edges through the electrostatic potential in that middle, with spin–orbit coupling in the valence edge. It and the interface energy are means of the cell's two interfaces. The interface energy is against the bulk semiconductor and the strained contact, whose strain energy is the learned potential's, at the chemical potentials given, which are in the middle of any range that is left free, and against the pure element for any added atoms. That with no reservoir has each cell at the potentials that favour it least, of those that the two crystals allow with the difference between the two mixed elements held as given. A relaxation has settled once its forces are under 0.12 eV/Å and the next step promises under 0.03 eV, or once they are under 0.35 eV/Å and two steps have gained under 0.03 eV.", "check_against_measurements": {"summary": "The calculated electron barriers were compared with 84 published values, for cleanly laid metals and a few silicides on 16 semiconductors, and their difference between two semiconductors under one contact was 0.42 eV off (root mean square), or 0.38 eV without two partly finished cases. Diamond, SiC, GaN and ZnO were then set aside, as their barriers had been 0.6 to 1.2 eV off in separate checks of changing the contact, and on the other eleven it was 0.30 eV off, against 0.58 eV for predicting none, with barriers that were 0.16 eV too low on average, and nearly 0.4 eV on ZnS, ZnTe and CdTe. The difference between two contacts on one III–V crystal was worse than predicting none, and so was that between two nitrides or other such compounds on Si or Ge. On Ge, counting a later comparison, six of the seven contacts that were calculated under 0.35 eV measure 0.49 to 0.60. The ordered alloys, InAs, GaSb, AlSb, AlP, BP, BAs, BeTe, CdSe, the polar faces of CdS, compound contacts on any of these but Si and Ge, hole barriers, interface energies and the effect of changing the face are unchecked.", "properties": {"electron barrier": {"bar": "missed, with an error in a change of 0.42 eV, against a bar of 0.40 and 1.50 for predicting no change, once two partly finished cases are counted", "least_change_taken_as_resolved": "0.45 eV"}}, "failed": {"a barrier's change between two contacts on one III–V crystal": "an error in a change of 0.22 eV, against a bar of 0.40 and 0.17 for predicting no change", "a barrier's change between two nitrides or other such compounds on Si or Ge": "an error in a change of 0.36 eV, against a bar of 0.40 and 0.26 for predicting no change"}}, "notes": ["arsenic's chemical potential is against its layers as r²SCAN relaxed them, which lie much further apart than in grey arsenic", "every interface is clean and at 0 K; the search lets the outer 3 to 4 Å of each crystal mix, which for a reactive metal can take up most or all of the contact, as that may be only 11 Å thick", "the search is short and can miss the lowest arrangement, and the barriers have no image lowering or band bending", "the k-mesh is shifted to leave out the zone's centre, so states at a band's very edge aren't sampled; a negative barrier means that the Fermi level lies in the band, and its size is rough", "VASP supplied the band edges' small steps from the k-mesh to the true extrema, and the spin–orbit shift", "the two mixed elements' chemical potentials differ as the energies of formation of InAs and AlAs do, or as nearly as the contact allows", "InAlAs₂ is an ordered crystal, which stands for the alloy with equal parts"], "caution": "Some of these results are doubtful; see the notes after them.", "electron_barrier_eV": 0.35, "hole_barrier_eV": 1.01, "hse06_band_gap_eV": 1.36, "interface_energy_J_per_m2": -2.77, "interface_energy_with_no_reservoir_J_per_m2": -2.57, "values_are": "means over the cells", "cells_without_a_result": 0, "barrier_standard_error_eV": 0.2, "barrier_standard_error_is": "from the difference between a cell's two interfaces", "chemical_potentials_against_the_elements_eV": {"In": -0.37, "Al": -0.85, "As": -0.37, "Y": 0.0}, "cells": [{"contact_face": "(10-10)", "contact_strains_percent": [6.4, 3.2], "area_angstrom2": 69.1, "formula": "Al16As37In17Y24", "electron_barrier_eV": 0.38, "hole_barrier_eV": 0.98, "interface_energy_J_per_m2": -2.86, "rough_electron_barriers_at_the_semiconductors_upper_and_lower_faces_from_the_field_in_its_middle_eV": [0.76, 0.0], "depth_of_the_deepest_atom_whose_bonding_differs_from_the_bulks_angstrom": 5.9, "k_mesh": [4, 2, 1], "largest_force_eV_per_angstrom": 0.094, "relaxation_settled": true, "thickest_mixed_layer_angstrom": 6.4, "contact_atoms": 24, "contact_atoms_over_3.6_angstrom_from_the_semiconductors": 0, "structure_from_the_learned_potential": {"lattice_angstrom": [[4.156, 4.156, 0.0], [-8.311, 8.311, 0.0], [-4.401, 1.196, 34.91]], "species": ["As", "As", "As", "Y", "Y", "Y", "Y", "Y", "As", "Y", "As", "Y", "In", "In", "In", "In", "Y", "Y", "As", "As", "As", "As", "Al", "Al", "Al", "Al", "As", "As", "As", "As", "In", "In", "In", "In", "As", "As", "As", "As", "Al", "Al", "Al", "Al", "As", "As", "As", "As", "In", "In", "In", "In", "As", "As", "As", "As", "Al", "Al", "Al", "Al", "As", "As", "As", "As", "In", "In", "In", "In", "As", "As", "As", "Al", "As", "Y", "Al", "Y", "Y", "Al", "In", "Al", "As", "Y", "As", "Y", "Y", "Y", "Y", "Y", "As", "As", "Y", "Y", "Y", "Y", "Y", "Y"], "cartesian_positions_angstrom": [[-0.393, 3.031, -15.297], [-4.463, 11.492, -14.772], [-3.405, 5.919, -14.715], [-3.889, 8.756, -14.536], [-0.904, 7.635, -14.163], [1.718, 5.055, -14.246], [-7.032, 9.629, -13.758], [-1.566, 4.235, -13.074], [-2.499, 8.826, -12.09], [-4.493, 6.623, -11.89], [1.19, 3.501, -11.732], [-4.268, 10.997, -11.76], [0.298, 6.608, -11.486], [-0.952, 1.588, -11.458], [-6.448, 9.038, -10.507], [-2.38, 4.922, -10.176], [-2.115, 8.38, -9.399], [1.775, 4.063, -8.935], [-4.354, 6.394, -8.843], [-4.245, 10.418, -8.787], [-0.017, 6.372, -8.709], [-0.11, 1.806, -8.708], [0.042, 8.454, -7.257], [-4.336, 8.407, -7.288], [0.029, -0.122, -7.074], [-1.166, 4.021, -8.028], [-2.162, 8.331, -6.012], [-6.231, 8.301, -5.842], [2.004, 4.126, -5.962], [-2.171, 4.173, -5.851], [-2.078, 6.233, -4.298], [-6.233, 6.233, -4.298], [2.078, 2.078, -4.298], [2.078, 6.233, -4.298], [0.0, 6.233, -2.695], [-4.156, 6.233, -2.695], [-4.156, 10.389, -2.695], [0.0, 2.078, -2.695], [0.0, 8.311, -1.348], [-4.156, 8.311, -1.348], [0.0, 0.0, -1.348], [0.0, 4.156, -1.348], [-2.078, 8.311, 0.0], [-6.233, 8.311, 0.0], [2.078, 4.156, 0.0], [-2.078, 4.156, 0.0], [-2.078, 6.233, 1.603], [-6.233, 6.233, 1.603], [2.078, 2.078, 1.603], [2.078, 6.233, 1.603], [0.0, 6.233, 3.206], [-4.156, 6.233, 3.206], [-4.156, 10.389, 3.206], [0.0, 2.078, 3.206], [0.0, 8.311, 4.554], [-4.156, 8.311, 4.554], [0.0, 0.0, 4.554], [0.0, 4.156, 4.554], [-2.082, 8.175, 5.919], [-6.253, 8.342, 5.89], [2.059, 4.251, 5.948], [-2.035, 4.139, 5.909], [-2.037, 10.348, 7.324], [1.943, 2.129, 7.451], [1.611, 6.317, 7.606], [-1.698, 6.117, 7.657], [-4.206, 5.861, 8.982], [-4.178, 10.176, 9.029], [-0.076, 1.866, 9.199], [-3.797, 7.969, 10.198], [-1.31, 5.033, 10.261], [0.333, 7.415, 10.348], [-4.637, 12.284, 10.35], [-1.989, 10.295, 11.122], [-6.16, 9.884, 11.316], [-0.745, 2.898, 11.437], [1.54, 4.59, 12.177], [-3.863, 8.427, 12.684], [-7.791, 8.021, 12.694], [-2.263, 5.787, 12.726], [-0.609, 8.454, 12.902], [0.165, 2.254, 14.32], [-5.61, 7.134, 14.484], [0.954, 6.729, 14.556], [-4.776, 10.702, 14.885], [-2.264, 7.994, 15.236], [-1.398, 4.888, 15.377], [2.691, 4.81, 16.156], [-3.902, 5.496, 17.14], [-7.023, 8.604, 17.416], [-1.385, 2.972, 17.693], [-3.118, 9.102, 18.224], [2.115, 3.672, 18.745], [-0.508, 6.271, 17.773]]}, "structure_relaxed_in_r2scan": {"lattice_angstrom": [[4.156, 4.156, 0.0], [-8.311, 8.311, 0.0], [-4.435, 1.009, 34.821]], "species": ["As", "As", "As", "Y", "Y", "Y", "Y", "Y", "As", "Y", "As", "Y", "In", "In", "In", "In", "Y", "Y", "As", "As", "As", "As", "Al", "Al", "Al", "Al", "As", "As", "As", "As", "In", "In", "In", "In", "As", "As", "As", "As", "Al", "Al", "Al", "Al", "As", "As", "As", "As", "In", "In", "In", "In", "As", "As", "As", "As", "Al", "Al", "Al", "Al", "As", "As", "As", "As", "In", "In", "In", "In", "As", "As", "As", "Al", "As", "Y", "Al", "Y", "Y", "Al", "In", "Al", "As", "Y", "As", "Y", "Y", "Y", "Y", "Y", "As", "As", "Y", "Y", "Y", "Y", "Y", "Y"], "cartesian_positions_angstrom": [[-0.22, 3.182, -15.272], [-4.243, 11.615, -14.779], [-3.227, 6.034, -14.696], [-3.769, 8.841, -14.539], [-0.717, 7.779, -14.206], [1.918, 5.225, -14.207], [-6.855, 9.821, -13.782], [-1.326, 4.418, -13.025], [-2.295, 8.894, -12.079], [-4.208, 6.563, -11.864], [1.409, 3.682, -11.701], [-4.122, 11.046, -11.731], [0.549, 6.879, -11.586], [-0.687, 1.69, -11.42], [-6.095, 8.826, -10.805], [-1.979, 5.131, -10.027], [-2.144, 8.552, -9.345], [1.407, 4.08, -8.859], [-4.232, 6.36, -8.797], [-4.421, 10.362, -8.765], [0.139, 6.715, -8.814], [-0.15, 1.593, -8.759], [-0.024, 8.593, -7.1], [-4.422, 8.375, -7.292], [-0.051, -0.251, -7.1], [-1.717, 3.31, -8.127], [-2.235, 8.338, -5.995], [-6.312, 8.291, -5.84], [1.969, 4.124, -5.934], [-2.128, 4.154, -5.857], [-2.078, 6.233, -4.298], [-6.233, 6.233, -4.298], [2.078, 2.078, -4.298], [2.078, 6.233, -4.298], [0.0, 6.233, -2.695], [-4.156, 6.233, -2.695], [-4.156, 10.389, -2.695], [0.0, 2.078, -2.695], [0.0, 8.311, -1.348], [-4.156, 8.311, -1.348], [0.0, 0.0, -1.348], [0.0, 4.156, -1.348], [-2.078, 8.311, 0.0], [-6.233, 8.311, 0.0], [2.078, 4.156, 0.0], [-2.078, 4.156, 0.0], [-2.078, 6.233, 1.603], [-6.233, 6.233, 1.603], [2.078, 2.078, 1.603], [2.078, 6.233, 1.603], [0.0, 6.233, 3.206], [-4.156, 6.233, 3.206], [-4.156, 10.389, 3.206], [0.0, 2.078, 3.206], [0.0, 8.311, 4.554], [-4.156, 8.311, 4.554], [0.0, 0.0, 4.554], [0.0, 4.156, 4.554], [-2.099, 8.246, 5.871], [-6.255, 8.365, 5.882], [2.07, 4.247, 5.945], [-2.035, 4.201, 5.921], [-2.108, 10.385, 7.352], [1.949, 2.127, 7.49], [1.67, 6.327, 7.617], [-1.697, 6.24, 7.662], [-4.228, 5.803, 8.922], [-4.195, 10.023, 9.081], [-0.073, 1.85, 9.245], [-3.166, 7.733, 10.003], [-1.334, 4.804, 10.268], [0.14, 7.325, 10.205], [-4.714, 12.254, 10.297], [-1.958, 10.318, 10.996], [-6.108, 9.868, 11.32], [-0.984, 2.649, 11.614], [1.254, 4.52, 11.896], [-3.606, 8.393, 12.625], [-7.779, 7.981, 12.61], [-2.246, 5.604, 12.717], [-0.681, 8.393, 12.867], [0.329, 2.302, 14.332], [-5.498, 7.074, 14.308], [1.066, 6.589, 14.374], [-4.607, 10.661, 14.89], [-2.184, 7.862, 15.238], [-1.33, 4.82, 15.356], [2.706, 4.78, 16.032], [-3.82, 5.465, 17.056], [-6.835, 8.535, 17.33], [-1.262, 2.927, 17.626], [-2.949, 9.015, 18.183], [2.245, 3.544, 18.585], [-0.358, 6.239, 17.696]]}}, {"contact_face": "(10-10)", "contact_strains_percent": [3.2, -4.3], "area_angstrom2": 103.6, "formula": "Al24As55In23Y49", "electron_barrier_eV": 0.31, "hole_barrier_eV": 1.05, "interface_energy_J_per_m2": -2.68, "rough_electron_barriers_at_the_semiconductors_upper_and_lower_faces_from_the_field_in_its_middle_eV": [0.43, 0.18], "depth_of_the_deepest_atom_whose_bonding_differs_from_the_bulks_angstrom": 4.9, "k_mesh": [4, 2, 1], "largest_force_eV_per_angstrom": 0.084, "relaxation_settled": true, "thickest_mixed_layer_angstrom": 5.6, "contact_atoms": 49, "contact_atoms_over_3.6_angstrom_from_the_semiconductors": 10, "structure_from_the_learned_potential": {"lattice_angstrom": [[4.156, 4.156, 0.0], [-12.467, 12.467, 0.0], [1.546, 0.061, 38.424]], "species": ["Y", "Y", "Y", "Y", "As", "As", "As", "Y", "As", "As", "In", "Y", "Y", "Y", "Y", "As", "Y", "Y", "As", "As", "As", "As", "As", "Y", "In", "In", "Y", "As", "In", "In", "Al", "Al", "Al", "Al", "Al", "Al", "As", "As", "As", "As", "As", "As", "In", "In", "In", "In", "In", "In", "As", "As", "As", "As", "As", "As", "Al", "Al", "Al", "Al", "Al", "Al", "As", "As", "As", "As", "As", "As", "In", "In", "In", "In", "In", "In", "As", "As", "As", "As", "As", "As", "Al", "Al", "Al", "Al", "Al", "Al", "As", "As", "As", "As", "As", "As", "In", "In", "In", "In", "In", "In", "As", "As", "As", "As", "Y", "Al", "Al", "Al", "Al", "Y", "As", "Y", "Y", "As", "Y", "As", "Al", "Al", "As", "Y", "Y", "Y", "Y", "Y", "As", "As", "As", "Y", "As", "As", "Y", "Y", "Y", "Y", "Y", "Y", "Y", "Y", "Y", "Y", "Y", "Y", "Y", "Y", "Y", "Y", "Y", "Y", "Y", "Y", "Y", "Y", "Y", "Y", "Y"], "cartesian_positions_angstrom": [[-8.089, 8.371, -15.071], [-5.718, 6.085, -15.238], [-10.593, 10.616, -14.896], [-3.64, 3.167, -14.25], [-1.76, 5.299, -13.906], [1.247, 2.624, -13.528], [-5.872, 12.445, -13.043], [-0.888, 0.582, -13.942], [-5.851, 8.463, -13.277], [-1.549, 8.748, -12.948], [-10.364, 12.643, -12.579], [-3.682, 6.798, -12.294], [-3.627, 10.536, -11.994], [-7.86, 10.304, -11.979], [-7.763, 14.163, -11.685], [-2.596, 1.888, -11.926], [-0.522, 3.923, -11.793], [-0.411, 7.78, -10.572], [3.986, 2.958, -9.205], [-7.615, 8.172, -9.669], [-7.556, 12.105, -9.676], [-3.292, 8.359, -9.807], [0.237, 2.84, -9.189], [-10.328, 13.117, -9.292], [-2.422, 5.582, -9.532], [-9.799, 9.927, -9.312], [2.216, 5.142, -9.372], [-0.127, 6.337, -8.238], [-5.551, 10.271, -8.91], [-5.437, 6.409, -9.314], [-4.045, 12.979, -7.204], [-8.134, 11.512, -7.31], [-0.08, 8.616, -7.308], [-4.174, 8.147, -7.386], [0.015, -0.536, -6.962], [-0.132, 4.153, -7.183], [-6.203, 12.45, -5.976], [-10.264, 12.508, -6.088], [-2.141, 8.344, -5.939], [-6.173, 8.302, -5.903], [2.051, 4.171, -5.924], [-2.185, 4.141, -5.873], [-6.233, 10.389, -4.298], [-6.233, 14.545, -4.298], [-2.078, 6.233, -4.298], [-6.233, 6.233, -4.298], [2.078, 2.078, -4.298], [2.078, 6.233, -4.298], [-4.156, 10.389, -2.695], [-8.311, 10.389, -2.695], [0.0, 6.233, -2.695], [-4.156, 6.233, -2.695], [-8.311, 14.545, -2.695], [0.0, 2.078, -2.695], [-4.156, 12.467, -1.348], [-8.311, 12.467, -1.348], [0.0, 8.311, -1.348], [-4.156, 8.311, -1.348], [0.0, 0.0, -1.348], [0.0, 4.156, -1.348], [-6.233, 12.467, 0.0], [-10.389, 12.467, 0.0], [-2.078, 8.311, 0.0], [-6.233, 8.311, 0.0], [2.078, 4.156, 0.0], [-2.078, 4.156, 0.0], [-6.233, 10.389, 1.603], [-6.233, 14.545, 1.603], [-2.078, 6.233, 1.603], [-6.233, 6.233, 1.603], [2.078, 2.078, 1.603], [2.078, 6.233, 1.603], [-4.156, 10.389, 3.206], [-8.311, 10.389, 3.206], [0.0, 6.233, 3.206], [-4.156, 6.233, 3.206], [-8.311, 14.545, 3.206], [0.0, 2.078, 3.206], [-4.156, 12.467, 4.554], [-8.311, 12.467, 4.554], [0.0, 8.311, 4.554], [-4.156, 8.311, 4.554], [0.0, 0.0, 4.554], [0.0, 4.156, 4.554], [-6.251, 12.329, 5.892], [-10.413, 12.466, 5.922], [-2.071, 8.544, 5.885], [-6.18, 8.416, 6.006], [2.083, 3.865, 5.848], [-2.086, 4.167, 5.945], [2.055, 5.979, 7.203], [-2.727, 6.492, 7.303], [-6.319, 14.451, 7.345], [1.977, 1.936, 7.694], [-5.888, 10.477, 7.794], [-5.781, 6.428, 7.7], [-8.456, 10.047, 9.039], [-0.223, 6.099, 8.713], [-8.271, 14.312, 9.149], [-0.217, 2.007, 9.207], [-2.422, 4.072, 9.235], [-4.418, 11.741, 10.093], [-8.424, 12.117, 10.445], [-6.07, 6.768, 10.499], [3.666, 3.883, 10.577], [-1.748, 7.543, 10.535], [-3.769, 9.319, 11.136], [-6.527, 9.842, 11.204], [-6.203, 13.819, 11.482], [-3.988, 5.586, 10.996], [0.638, 4.734, 11.022], [-10.64, 12.442, 11.525], [-1.026, 2.212, 11.81], [1.896, 2.282, 12.212], [-1.155, 6.177, 13.007], [-3.738, 11.408, 13.254], [-3.228, 4.019, 13.19], [-4.047, 7.499, 13.304], [-8.576, 11.997, 13.67], [-8.379, 16.377, 13.764], [-6.305, 13.974, 14.412], [-6.034, 9.552, 14.227], [-1.553, 9.607, 14.51], [0.104, 3.769, 14.177], [-2.013, 1.846, 14.747], [-10.403, 14.21, 14.777], [-0.914, 6.747, 15.906], [-6.01, 11.699, 16.182], [-3.604, 9.236, 16.289], [0.744, 0.916, 17.408], [-1.74, 3.406, 17.278], [-4.239, 5.83, 17.029], [-6.784, 8.294, 16.927], [-9.255, 10.839, 17.282], [-8.282, 14.123, 16.592], [1.82, 4.079, 16.731], [2.82, 2.878, 19.611], [0.298, 5.46, 19.341], [-2.137, 7.928, 19.194], [-4.682, 10.483, 19.301], [-7.132, 12.879, 19.534], [-0.62, 2.059, 20.632], [-2.974, 4.633, 20.303], [-5.458, 7.145, 20.143], [-7.967, 9.603, 20.381], [-10.531, 12.072, 20.576], [1.459, 4.038, 22.682], [-0.871, 6.831, 22.261], [-3.294, 9.315, 22.433], [-5.808, 11.71, 22.724], [-8.369, 14.048, 22.678]]}, "structure_relaxed_in_r2scan": {"lattice_angstrom": [[4.156, 4.156, 0.0], [-12.467, 12.467, 0.0], [1.536, 0.142, 38.323]], "species": ["Y", "Y", "Y", "Y", "As", "As", "As", "Y", "As", "As", "In", "Y", "Y", "Y", "Y", "As", "Y", "Y", "As", "As", "As", "As", "As", "Y", "In", "In", "Y", "As", "In", "In", "Al", "Al", "Al", "Al", "Al", "Al", "As", "As", "As", "As", "As", "As", "In", "In", "In", "In", "In", "In", "As", "As", "As", "As", "As", "As", "Al", "Al", "Al", "Al", "Al", "Al", "As", "As", "As", "As", "As", "As", "In", "In", "In", "In", "In", "In", "As", "As", "As", "As", "As", "As", "Al", "Al", "Al", "Al", "Al", "Al", "As", "As", "As", "As", "As", "As", "In", "In", "In", "In", "In", "In", "As", "As", "As", "As", "Y", "Al", "Al", "Al", "Al", "Y", "As", "Y", "Y", "As", "Y", "As", "Al", "Al", "As", "Y", "Y", "Y", "Y", "Y", "As", "As", "As", "Y", "As", "As", "Y", "Y", "Y", "Y", "Y", "Y", "Y", "Y", "Y", "Y", "Y", "Y", "Y", "Y", "Y", "Y", "Y", "Y", "Y", "Y", "Y", "Y", "Y", "Y", "Y"], "cartesian_positions_angstrom": [[-8.042, 8.366, -15.17], [-5.742, 6.053, -15.225], [-10.507, 10.616, -14.9], [-3.656, 3.124, -14.209], [-1.758, 5.225, -13.864], [1.29, 2.585, -13.438], [-5.764, 12.541, -12.985], [-0.899, 0.573, -13.934], [-5.855, 8.428, -13.27], [-1.571, 8.732, -12.913], [-10.418, 12.579, -12.449], [-3.654, 6.783, -12.291], [-3.729, 10.512, -11.971], [-7.699, 10.243, -11.86], [-7.81, 14.101, -11.701], [-2.607, 1.863, -11.858], [-0.54, 3.902, -11.715], [-0.4, 7.786, -10.512], [4.071, 2.951, -9.167], [-7.543, 8.208, -9.638], [-7.643, 12.142, -9.587], [-3.315, 8.232, -9.758], [0.17, 2.851, -9.119], [-10.356, 13.233, -9.197], [-2.408, 5.527, -9.412], [-9.788, 9.987, -9.389], [2.214, 5.091, -9.289], [-0.109, 6.327, -8.181], [-5.513, 10.338, -9.297], [-5.484, 6.398, -9.45], [-4.039, 12.919, -7.235], [-8.096, 11.478, -7.275], [-0.122, 8.62, -7.321], [-4.201, 8.788, -7.417], [0.042, -0.593, -6.91], [-0.166, 4.167, -7.128], [-6.19, 12.454, -5.944], [-10.237, 12.502, -6.06], [-2.187, 8.382, -5.946], [-6.16, 8.282, -5.915], [2.056, 4.173, -5.92], [-2.228, 4.143, -5.856], [-6.233, 10.389, -4.298], [-6.233, 14.545, -4.298], [-2.078, 6.233, -4.298], [-6.233, 6.233, -4.298], [2.078, 2.078, -4.298], [2.078, 6.233, -4.298], [-4.156, 10.389, -2.695], [-8.311, 10.389, -2.695], [0.0, 6.233, -2.695], [-4.156, 6.233, -2.695], [-8.311, 14.545, -2.695], [0.0, 2.078, -2.695], [-4.156, 12.467, -1.348], [-8.311, 12.467, -1.348], [0.0, 8.311, -1.348], [-4.156, 8.311, -1.348], [0.0, 0.0, -1.348], [0.0, 4.156, -1.348], [-6.233, 12.467, 0.0], [-10.389, 12.467, 0.0], [-2.078, 8.311, 0.0], [-6.233, 8.311, 0.0], [2.078, 4.156, 0.0], [-2.078, 4.156, 0.0], [-6.233, 10.389, 1.603], [-6.233, 14.545, 1.603], [-2.078, 6.233, 1.603], [-6.233, 6.233, 1.603], [2.078, 2.078, 1.603], [2.078, 6.233, 1.603], [-4.156, 10.389, 3.206], [-8.311, 10.389, 3.206], [0.0, 6.233, 3.206], [-4.156, 6.233, 3.206], [-8.311, 14.545, 3.206], [0.0, 2.078, 3.206], [-4.156, 12.467, 4.554], [-8.311, 12.467, 4.554], [0.0, 8.311, 4.554], [-4.156, 8.311, 4.554], [0.0, 0.0, 4.554], [0.0, 4.156, 4.554], [-6.246, 12.333, 5.862], [-10.412, 12.462, 5.899], [-2.072, 8.582, 5.889], [-6.189, 8.423, 5.972], [2.079, 3.862, 5.836], [-2.087, 4.169, 5.958], [2.047, 5.957, 7.23], [-2.733, 6.539, 7.323], [-6.31, 14.444, 7.328], [1.932, 1.919, 7.684], [-5.846, 10.484, 7.769], [-5.809, 6.475, 7.758], [-8.397, 10.03, 8.943], [-0.241, 6.175, 8.759], [-8.286, 14.292, 9.076], [-0.24, 2.027, 9.241], [-2.386, 4.11, 9.187], [-4.428, 11.776, 9.994], [-8.404, 12.12, 10.362], [-6.026, 6.803, 10.596], [3.707, 3.793, 10.62], [-1.712, 7.574, 10.661], [-3.792, 9.315, 11.047], [-6.538, 9.874, 11.176], [-6.174, 13.836, 11.409], [-3.916, 5.562, 11.035], [0.74, 4.661, 10.955], [-10.596, 12.436, 11.451], [-0.956, 2.13, 11.942], [2.02, 2.242, 12.201], [-1.017, 6.192, 13.025], [-3.847, 11.474, 13.178], [-3.1, 4.03, 13.33], [-4.141, 7.565, 13.31], [-8.492, 11.966, 13.617], [-8.205, 16.234, 13.746], [-6.208, 13.882, 14.366], [-6.115, 9.646, 14.169], [-1.746, 9.706, 14.432], [0.294, 3.851, 14.14], [-1.615, 1.777, 14.785], [-10.263, 14.205, 14.737], [-1.112, 6.802, 15.83], [-6.037, 11.688, 16.275], [-3.683, 9.25, 16.353], [0.684, 1.036, 17.267], [-1.831, 3.418, 17.138], [-4.309, 5.824, 16.855], [-6.819, 8.264, 16.829], [-9.28, 10.918, 17.215], [-8.219, 14.118, 16.654], [1.938, 4.031, 16.73], [2.784, 2.805, 19.622], [0.239, 5.36, 19.228], [-2.153, 7.859, 19.122], [-4.671, 10.466, 19.42], [-7.116, 12.892, 19.63], [-0.714, 2.029, 20.605], [-3.002, 4.602, 20.239], [-5.487, 7.103, 19.986], [-7.971, 9.638, 20.229], [-10.601, 12.086, 20.53], [1.414, 3.996, 22.663], [-0.879, 6.767, 22.158], [-3.22, 9.349, 22.434], [-5.692, 11.788, 22.781], [-8.337, 14.106, 22.661]]}}], "notes_on_the_results": {"notes": ["in cells 1 and 2 the two interfaces together are rich in the semiconductor's anions, as the search could choose among a face's endings and add atoms; a real contact with fewer to draw on could have another barrier", "in cell 1 none of the contact's atoms is clear of the semiconductor's, so the Fermi level is the reacted layer's, which needn't be a metal", "at electron barriers under 0.08 eV the Fermi level is inside r²SCAN's own conduction band, whose electrons may hold the barrier up", "in all of its cells the two crystals have mixed, so the interface isn't abrupt: the barrier there is that of the mixed layer found, and not of the contact's own crystal and face, and the interface energy includes the heat of that reaction, as far as this thin cell and short search let it go", "the search could add or remove atoms at the chemical potentials given, as if from a reservoir, and the interface energy includes what that gained; had the two crystals been their only source, with pure elements left over or the alloy's proportions shifted, the same cells would give −2.57 J/m², or less if those elements reacted in turn", "along (001) this ordered alloy is a stack of pure planes, and the search tried only three of each face's four endings, so which parent compound's layer meets the contact, and a surplus of up to a plane, may come from that limit or from only a slight preference"]}, "run_times": ["structure search with the learned potential PET-MAD, 3 runs (94 to 151 atoms): 389 to 689 s each on 16 vCPUs (AMD EPYC).", "r²SCAN relaxation in our DFT code, 2 runs (94 to 151 atoms): 137 to 551 s each on 16 vCPUs (AMD EPYC, Intel Xeon).", "r²SCAN single point in our DFT code (94 atoms): 125 s on 16 vCPUs (AMD EPYC).", "r²SCAN single point in our DFT code (151 atoms): 152 s on 60 vCPUs (Intel Xeon)."]}